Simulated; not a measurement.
{"property": "how strain changes a point defect's energies", "host": "fcc Ag", "formula": "Ag", "defect": "Ga on a site of Ag", "symbol": "Ga_Ag", "method": "Plane-wave PAW DFT, in a supercell of 108 sites with 6×6×6 k-points, Methfessel–Paxton smearing of 0.2 eV and the defect's own symmetry, at 0 K and without vibrations, dispersion or spin–orbit coupling. It started on that site and was rattled and relaxed, and no other site was searched. PBEsol relaxed the atoms to 0.005 eV/Å without strain, and to 0.01 at each strain of the series. r²SCAN and RPBE each moved the atoms again, without strain. Each method has its own lattice and elastic constants, and its cutoff's middle is 390 eV in PBEsol, 450 eV in r²SCAN and 390 eV in RPBE. Each relaxed cell was searched for lower electronic states of that symmetry. A strained one starts from the unstrained structure and magnetic order, so another form may come lower under strain. Dipoles come from the stress less the perfect supercell's, averaged over the defect's own symmetry.", "known_error": "On about 4×4×4 k-points the main method (PBEsol, or RPBE in Fe, Co and Ni) missed 63 measured volumes of solutes and vacancies in elemental metals by just over 25% of their mean size on average, with every clear sign right, which narrowly fails a mark that was set beforehand. It was worst in iron and for both vacancies that were checked, whose contractions came out about twice the measured ones. No compound was checked. The series' departures from straight lines depend on the k-mesh, and are unsure.", "definitions": "Strain and stress are positive in tension. The conventional cell's a lies along x and its b in the plane of x and y, and tensors are listed as xx, yy, zz, yz, xz and xy. The elastic dipole is minus the formation energy's slope in the strain, with the atoms' chemical potentials fixed. The relaxation volume is that energy's slope in the pressure, where 1 Å³ is 6.24 meV/GPa. It's the crystal's change of volume at a fixed number of sites. An atom's listed neighbours are only its nearest, and may leave out bonds that are over about a tenth longer. Under biaxial strain the crystal is a film on the named plane with a free face, and under uniaxial stress a bar along the named direction with free sides, both by linear elasticity.", "notes": ["In this host even 6×6×6 k-points leave a solute's relaxation volume somewhat uncertain. "], "host_crystal": {"space_group": "Fm-3m", "a_b_c_Å": {"PBEsol": [4.054, 4.054, 4.054], "r²SCAN": [4.105, 4.105, 4.105], "RPBE": [4.211, 4.211, 4.211]}, "volume_per_atom_Å3": {"PBEsol": 16.65, "r²SCAN": 17.29, "RPBE": 18.67}, "bulk_modulus_GPa": {"PBEsol": 119, "r²SCAN": 103, "RPBE": 74}, "elastic_constants_in_PBEsol_GPa": {"C11": 144, "C12": 106, "C44": 53}}, "structure_in_PBEsol": {"point_group_within_0.04_Å": "m-3m", "in_words": "One Ga has 12 Ag at 2.85 Å, and lies on a site of Ag, which in the perfect crystal has 12 neighbours at a mean 2.87 Å.", "nearest_atoms_Å": ["Ga 0.00 0.00 0.00", "Ag 0.00 -2.02 2.02", "Ag -2.02 2.02 0.00", "Ag -2.02 0.00 2.02", "Ag 0.00 2.02 2.02", "Ag 2.02 -2.02 0.00", "Ag -2.02 0.00 -2.02", "Ag 0.00 2.02 -2.02", "Ag 2.02 2.02 0.00", "Ag 2.02 0.00 -2.02", "Ag -2.02 -2.02 0.00", "Ag 2.02 0.00 2.02", "Ag 0.00 -2.02 -2.02"]}, "Bader_charges_and_volumes_in_PBEsol": "Ga +0.38 e and 14.6 Å³", "elastic_dipole_eV": {"r²SCAN": [-1.0, -1.0, -1.0, 0.0, 0.0, 0.0], "RPBE": [-0.8, -0.8, -0.8, 0.0, 0.0, 0.0]}, "relaxation_volume_Å3": {"r²SCAN": -1.5, "RPBE": -1.8}, "slopes_of_the_formation_energy": {"meV_per_%_of_biaxial_strain": {"(1 1 1)": {"r²SCAN": 11, "RPBE": 10}}, "meV_per_%_of_strain_under_uniaxial_stress": {"[1 0 0]": {"r²SCAN": 1, "RPBE": 1}}}, "agreement_of_the_methods": "Each of the defect's volumes and slopes has 3 methods. Of the 2 that aren't close to zero, they agree on every sign, and their range is a median 51% of the largest size.", "series_in_PBEsol": {"hydrostatic_pressure": {"volume_change_%": [-1.5, 0.0, 1.5], "pressure_GPa": [1.87, 0.0, -1.7], "defect": {"change_in_formation_energy_meV": [-9, 0, 8], "mean_distance_from_Ga_to_its_12_nearest_Ag_Å": [2.837, 2.851, 2.865]}}, "biaxial_strain_on_(1 1 1)": {"strain_%": [-2.0, -1.0, 0.0, 1.0, 2.0], "stress_GPa": [-4.72, -2.18, 0.0, 1.84, 3.35], "volume_change_per_unit_strain": 1.12, "defect": {"change_in_formation_energy_meV": [-26, -8, 0, 6, 8], "mean_distance_from_Ga_to_its_12_nearest_Ag_Å": [2.829, 2.84, 2.851, 2.862, 2.874]}}, "uniaxial_stress_along_[1 0 0]": {"strain_%": [-1.0, 0.0, 1.0], "stress_GPa": [-0.51, 0.0, 0.56], "volume_change_per_unit_strain": 0.15, "defect": {"change_in_formation_energy_meV": [-2, 0, -1], "mean_distance_from_Ga_to_its_12_nearest_Ag_Å": [2.849, 2.851, 2.852]}}}, "run_times": ["PBEsol relaxation, in the DFT code (108 atoms): 61 s on 16 vCPUs (AMD EPYC).", "PBEsol relaxation and search for lower states of the perfect supercell, in the DFT code (108 atoms): 148 s on 16 vCPUs (AMD EPYC).", "PBEsol relaxation and search for lower states, in the DFT code (108 atoms): 490 s on 16 vCPUs (Intel Xeon 6975P-C).", "PBEsol relaxations and searches for lower states under strain of the perfect supercell, in the DFT code, 2 runs (108 atoms): 435 to 941 s each on 16 vCPUs (AMD EPYC).", "PBEsol relaxations and searches for lower states under strain, in the DFT code, 2 runs (108 atoms): 1,073 to 2,228 s each on 16 vCPUs (Intel Xeon, Intel Xeon 6975P-C).", "PBEsol relaxations and searches for lower states under strain of the perfect supercell, in the DFT code, in which at least one calculation stopped for want of memory (108 atoms): 2,046 s on 16 vCPUs (AMD EPYC).", "PBEsol relaxations and searches for lower states under strain of the perfect supercell, in the DFT code (108 atoms): 1,536 s on 32 vCPUs (Intel Xeon).", "PBEsol relaxations and searches for lower states under strain, in the DFT code, in which at least one calculation stopped for want of memory (108 atoms): 645 s on 16 vCPUs (Intel Xeon).", "PBEsol relaxations and searches for lower states under strain, in the DFT code (108 atoms): 1,167 s on 32 vCPUs (Intel Xeon).", "r²SCAN relaxation and search for lower states of the perfect supercell, in the DFT code (108 atoms): 431 s on 16 vCPUs (AMD EPYC).", "r²SCAN relaxation and search for lower states, in the DFT code (108 atoms): 924 s on 16 vCPUs (Intel Xeon).", "RPBE relaxation and search for lower states of the perfect supercell, in the DFT code (108 atoms): 187 s on 16 vCPUs (AMD EPYC).", "RPBE relaxation and search for lower states, in the DFT code (108 atoms): 161 s on 16 vCPUs (AMD EPYC)."]}